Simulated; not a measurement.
{"formula": "C10H12CoN2O6S", "space_group": "C2/c", "property": "band gap", "method": {"name": "HSE06, without phonons or spin–orbit coupling", "program": "dft", "known_error": "In our tests on 44 magnetic insulators of 3d metals, HSE06 missed the measured gap, mostly an edge of absorption, by 0.7 eV on average, and was usually too wide."}, "notes": ["Whether the gap is direct is judged in the zone of the magnetic cell, which is twice as large as the crystal's primitive cell and folds its bands.", "Excitations within a partly filled d shell can absorb light far below this gap.", "The remaining notes are on the crystal's structure and ground state.", "r²SCAN+rVV10 can choose the wrong magnetic order, or give one to a crystal that really has none."], "values": {"band_gap_eV": 3.77, "gap_type": "direct", "least_direct_gap_eV": 3.77}, "structure": {"cell": {"a": 15.221, "b": 12.656, "c": 6.563, "beta": 104.83}, "sites": [["N", "8f", 0.0878, 0.1465, 0.2707], ["H", "8f", 0.0693, 0.1189, 0.7696], ["H", "8f", 0.0881, 0.458, 0.3083], ["H", "8f", 0.0986, 0.3968, 0.1113], ["H", "8f", 0.2043, 0.2336, 0.3025], ["H", "8f", 0.1944, 0.4232, 0.6667], ["H", "8f", 0.2357, 0.1037, 0.8197], ["Co", "4e", 0, 0.2727, 0.25], ["C", "8f", 0.0495, 0.0501, 0.2631], ["C", "8f", 0.1011, 0.0419, 0.7794], ["C", "8f", 0.1776, 0.1539, 0.2967], ["C", "8f", 0.1941, 0.0333, 0.8064], ["C", "8f", 0.2335, 0.0662, 0.3156], ["O", "8f", 0.0238, 0.2735, 0.5883], ["O", "8f", 0.0788, 0.4092, 0.8527], ["O", "8f", 0.0991, 0.3866, 0.2611], ["S", "4e", 0, 0.6587, 0.25]], "relaxed_in": "r²SCAN+rVV10", "starting_structure": "a measured one from the Crystallography Open Database"}, "ground_state": {"method": "r²SCAN+rVV10", "program": "dft", "energy_above_hull_meV_per_atom": 180, "band_gap_eV": 1.92, "magnetic_order": "antiferromagnetic"}, "run_times": {"this_property": ["HSE06 single point with band energies (128 atoms, 6 k-points, bands at 2 k-points, spin-polarised): 1.9 min on 32 vCPUs (AMD EPYC)."]}}